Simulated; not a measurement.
{"material": "amorphous Si₀.₈Sn₀.₂O₁.₇₁N₀.₁₉ on GaN", "family": "amorphous insulators on GaN and silicon carbide", "design": {"channel": "GaN", "host": "Si", "guest": "Sn", "share": 0.2, "nitrogen": 0.1}, "what": "one periodic stack of amorphous Si₀.₈Sn₀.₂O₁.₇₁N₀.₁₉ and GaN(0001), with two interfaces", "formula": "Ga120Sn8H18N128O77Si32", "method": "Quenched from the melt with the learned potential PET-MAD, and partly relaxed in r²SCAN with the channel's inner planes held. The barriers use this stack's line-up, HSE06 edges for the channel, and dielectric-dependent PBE0 edges for the vibrating glass. The channel is two mirrored halves, whose backs are capped with hydrogen and face each other across a gap.", "check_against_measurements": {"summary": "Barriers for holes were compared with 18 photoemission values from three groups, mostly of simple oxides on GaN. A change of insulator within one group's values was 0.63 eV off, against 1.03 eV for predicting no change, but among the metal oxides alone it was hardly better than predicting no change. Barriers for electrons failed the same check (1.6 eV off, no better than no change), and oxynitrides, the interface's own dipole and the other properties are unchecked.", "properties": {"barrier for holes": {"bar": "missed, with an error in a change of 0.63 eV, where 0.5 was allowed and predicting no change gives 1.03", "least_change_taken_as_resolved": "0.65 eV"}}, "failed": {"barrier for electrons": "an error in a change of 1.63 eV, against a bar of 0.50 and 1.60 for predicting no change"}}, "known_limit": "Against 12 measured cases on GaN and SiC, ten of this method's conduction edges were within about 0.8 eV, as often high as low. MgO's was about 3 eV too low, and that of an oxide of Al and Ti 1.5 eV too high. So a change in the barrier for electrons between insulators was no better than predicting none.", "caveats": ["By our own rule, a cell is partly crystallised if its cations' strongest Bragg peak is over half a perfect crystal's. Glassy ones have 0.15 to 0.4 of it, and some lie between.", "The hybrid's gaps of these glasses can miss those of real films by about 2 eV either way. Silica's is 9.9 eV against a measured 8.9 (Afanas'ev and Stesmans, 2000), and MgO's barriers on GaN are 2.3 eV for holes and 0.1 for electrons, against a measured 1.2 and 2.8 (Supardan and colleagues, 2019)."], "against_photoemission": "This very pair wasn't compared. In the check's SiO₂ on GaN, the barrier for holes is within 0.1 eV of the median of 2 series of measurements (whose values span 1.2 eV). Nitrogen moves the valence edge, and this design may miss by another amount.", "quench_ps": 13.8, "partly_crystallised": false, "strongest_bragg_peak_of_the_cations": 0.228, "barriers_ev": {"electrons": null, "holes": null}, "r2scan_gap_at_one_k_point_ev": 0.039, "largest_force_left_ev_angstrom": 0.032, "structure_from_learned_potential": {"lattice_angstrom": [[9.567, 5.524, 0.0], [-9.567, 5.524, 0.0], [0.0, 0.0, 48.226]], "sites_fractional": [["Ga", 0.0056, 0.5, 0.5839], ["Ga", 0.1685, 0.8335, 0.5809], ["Ga", 0.9991, 0.9957, 0.5852], ["Ga", 0.1693, 0.3349, 0.581], ["Ga", 0.3381, 0.6672, 0.5805], ["Ga", 0.3251, 0.1637, 0.5833], ["Ga", 0.5026, 0.4995, 0.58], ["Ga", 0.6923, 0.8425, 0.582], ["Ga", 0.5024, 0.0022, 0.5822], ["Ga", 0.6654, 0.3329, 0.581], ["Ga", 0.8332, 0.6623, 0.583], ["Ga", 0.8356, 0.1727, 0.5819], ["N", 0.1704, 0.6682, 0.5682], ["N", 0.3354, 0.0005, 0.5688], ["N", 0.1647, 0.1682, 0.5681], ["N", 0.3381, 0.5031, 0.5673], ["N", 0.5118, 0.8364, 0.5708], ["N", 0.4998, 0.331, 0.567], ["N", 0.6708, 0.6688, 0.5681], ["N", 0.8428, 0.0127, 0.5674], ["N", 0.6652, 0.1667, 0.5682], ["N", 0.8374, 0.4979, 0.5697], ["N", 0.9998, 0.8296, 0.5688], ["N", 0.0023, 0.3362, 0.5681], ["Ga", 0.1662, 0.6664, 0.5282], ["Ga", 0.3337, 0.0009, 0.5285], ["Ga", 0.1661, 0.1664, 0.5286], ["Ga", 0.3338, 0.4998, 0.5276], ["Ga", 0.5024, 0.834, 0.5289], ["Ga", 0.4996, 0.3323, 0.5278], ["Ga", 0.6674, 0.667, 0.5281], ["Ga", 0.8357, 0.0023, 0.528], ["Ga", 0.6666, 0.1668, 0.5281], ["Ga", 0.8344, 0.5001, 0.5289], ["Ga", 0.9996, 0.8334, 0.5287], ["Ga", 0.0003, 0.3337, 0.5283], ["N", 0.0, 0.5, 0.5147], ["N", 0.1667, 0.8333, 0.5147], ["N", 0.0, 0.0, 0.5147], ["N", 0.1667, 0.3333, 0.5147], ["N", 0.3333, 0.6667, 0.5147], ["N", 0.3333, 0.1667, 0.5147], ["N", 0.5, 0.5, 0.5147], ["N", 0.6667, 0.8333, 0.5147], ["N", 0.5, 0.0, 0.5147], ["N", 0.6667, 0.3333, 0.5147], ["N", 0.8333, 0.6667, 0.5147], ["N", 0.8333, 0.1667, 0.5147], ["Ga", 0.0, 0.5, 0.4741], ["Ga", 0.1667, 0.8333, 0.4741], ["Ga", 0.0, 0.0, 0.4741], ["Ga", 0.1667, 0.3333, 0.4741], ["Ga", 0.3333, 0.6667, 0.4741], ["Ga", 0.3333, 0.1667, 0.4741], ["Ga", 0.5, 0.5, 0.4741], ["Ga", 0.6667, 0.8333, 0.4741], ["Ga", 0.5, 0.0, 0.4741], ["Ga", 0.6667, 0.3333, 0.4741], ["Ga", 0.8333, 0.6667, 0.4741], ["Ga", 0.8333, 0.1667, 0.4741], ["N", 0.1667, 0.6667, 0.4608], ["N", 0.3333, 1.0, 0.4608], ["N", 0.1667, 0.1667, 0.4608], ["N", 0.3333, 0.5, 0.4608], ["N", 0.5, 0.8333, 0.4608], ["N", 0.5, 0.3333, 0.4608], ["N", 0.6667, 0.6667, 0.4608], ["N", 0.8333, 1.0, 0.4608], ["N", 0.6667, 0.1667, 0.4608], ["N", 0.8333, 0.5, 0.4608], ["N", 0.0, 0.8333, 0.4608], ["N", 1.0, 0.3333, 0.4608], ["Ga", 0.1667, 0.6667, 0.4202], ["Ga", 0.3333, 1.0, 0.4202], ["Ga", 0.1667, 0.1667, 0.4202], ["Ga", 0.3333, 0.5, 0.4202], ["Ga", 0.5, 0.8333, 0.4202], ["Ga", 0.5, 0.3333, 0.4202], ["Ga", 0.6667, 0.6667, 0.4202], ["Ga", 0.8333, 1.0, 0.4202], ["Ga", 0.6667, 0.1667, 0.4202], ["Ga", 0.8333, 0.5, 0.4202], ["Ga", 0.0, 0.8333, 0.4202], ["Ga", 1.0, 0.3333, 0.4202], ["N", 0.0, 0.5, 0.407], ["N", 0.1667, 0.8333, 0.407], ["N", 0.0, 0.0, 0.407], ["N", 0.1667, 0.3333, 0.407], ["N", 0.3333, 0.6667, 0.407], ["N", 0.3333, 0.1667, 0.407], ["N", 0.5, 0.5, 0.407], ["N", 0.6667, 0.8333, 0.407], ["N", 0.5, 0.0, 0.407], ["N", 0.6667, 0.3333, 0.407], ["N", 0.8333, 0.6667, 0.407], ["N", 0.8333, 0.1667, 0.407], ["Ga", 0.0, 0.5, 0.3664], ["Ga", 0.1667, 0.8333, 0.3664], ["Ga", 0.0, 0.0, 0.3664], ["Ga", 0.1667, 0.3333, 0.3664], ["Ga", 0.3333, 0.6667, 0.3664], ["Ga", 0.3333, 0.1667, 0.3664], ["Ga", 0.5, 0.5, 0.3664], ["Ga", 0.6667, 0.8333, 0.3664], ["Ga", 0.5, 0.0, 0.3664], ["Ga", 0.6667, 0.3333, 0.3664], ["Ga", 0.8333, 0.6667, 0.3664], ["Ga", 0.8333, 0.1667, 0.3664], ["N", 0.1667, 0.6667, 0.3531], ["N", 0.3333, 1.0, 0.3531], ["N", 0.1667, 0.1667, 0.3531], ["N", 0.3333, 0.5, 0.3531], ["N", 0.5, 0.8333, 0.3531], ["N", 0.5, 0.3333, 0.3531], ["N", 0.6667, 0.6667, 0.3531], ["N", 0.8333, 1.0, 0.3531], ["N", 0.6667, 0.1667, 0.3531], ["N", 0.8333, 0.5, 0.3531], ["N", 0.0, 0.8333, 0.3531], ["N", 1.0, 0.3333, 0.3531], ["H", 0.3333, 1.0, 0.332], ["H", 0.1667, 0.1667, 0.332], ["H", 0.3333, 0.5, 0.332], ["H", 0.5, 0.8333, 0.332], ["H", 0.6667, 0.6667, 0.332], ["H", 0.6667, 0.1667, 0.332], ["H", 0.8333, 0.5, 0.332], ["H", 0.0, 0.8333, 0.332], ["H", 1.0, 0.3333, 0.332], ["Ga", 0.9928, 0.5092, 0.9954], ["Ga", 0.1647, 0.8466, 0.9997], ["Ga", 0.0046, 0.0132, 0.9982], ["Ga", 0.148, 0.3151, 0.9993], ["Ga", 0.3302, 0.6627, 0.9967], ["Ga", 0.3339, 0.163, 0.0008], ["Ga", 0.4939, 0.4928, 0.0017], ["Ga", 0.6603, 0.827, 0.9982], ["Ga", 0.499, 0.9992, 0.0024], ["Ga", 0.6685, 0.3297, 0.0014], ["Ga", 0.8324, 0.6759, 0.0023], ["Ga", 0.8436, 0.161, 0.9936], ["N", 0.1656, 0.6726, 0.0096], ["N", 0.3333, 0.0005, 0.0151], ["N", 0.1728, 0.1667, 0.0154], ["N", 0.3225, 0.4906, 0.0117], ["N", 0.4942, 0.8272, 0.0127], ["N", 0.5026, 0.3322, 0.0137], ["N", 0.6576, 0.6612, 0.0139], ["N", 0.826, 0.9917, 0.012], ["N", 0.6711, 0.166, 0.0137], ["N", 0.829, 0.5039, 0.0134], ["N", 0.9996, 0.8423, 0.0149], ["N", 0.9935, 0.3422, 0.0112], ["Ga", 0.1662, 0.6672, 0.0518], ["Ga", 0.3331, 0.0001, 0.0544], ["Ga", 0.167, 0.1661, 0.0544], ["Ga", 0.3306, 0.4982, 0.0529], ["Ga", 0.4995, 0.832, 0.0531], ["Ga", 0.5007, 0.3329, 0.054], ["Ga", 0.6658, 0.6666, 0.054], ["Ga", 0.8323, 0.9994, 0.0523], ["Ga", 0.6687, 0.1667, 0.0532], ["Ga", 0.8334, 0.5002, 0.0535], ["Ga", 0.0009, 0.836, 0.0541], ["Ga", 0.9972, 0.3342, 0.0519], ["N", 0.0, 0.5, 0.0671], ["N", 0.1667, 0.8333, 0.0671], ["N", 0.0, 0.0, 0.0671], ["N", 0.1667, 0.3333, 0.0671], ["N", 0.3333, 0.6667, 0.0671], ["N", 0.3333, 0.1667, 0.0671], ["N", 0.5, 0.5, 0.0671], ["N", 0.6667, 0.8333, 0.0671], ["N", 0.5, 0.0, 0.0671], ["N", 0.6667, 0.3333, 0.0671], ["N", 0.8333, 0.6667, 0.0671], ["N", 0.8333, 0.1667, 0.0671], ["Ga", 0.0, 0.5, 0.1077], ["Ga", 0.1667, 0.8333, 0.1077], ["Ga", 0.0, 0.0, 0.1077], ["Ga", 0.1667, 0.3333, 0.1077], ["Ga", 0.3333, 0.6667, 0.1077], ["Ga", 0.3333, 0.1667, 0.1077], ["Ga", 0.5, 0.5, 0.1077], ["Ga", 0.6667, 0.8333, 0.1077], ["Ga", 0.5, 0.0, 0.1077], ["Ga", 0.6667, 0.3333, 0.1077], ["Ga", 0.8333, 0.6667, 0.1077], ["Ga", 0.8333, 0.1667, 0.1077], ["N", 0.1667, 0.6667, 0.121], ["N", 0.3333, 1.0, 0.121], ["N", 0.1667, 0.1667, 0.121], ["N", 0.3333, 0.5, 0.121], ["N", 0.5, 0.8333, 0.121], ["N", 0.5, 0.3333, 0.121], ["N", 0.6667, 0.6667, 0.121], ["N", 0.8333, 1.0, 0.121], ["N", 0.6667, 0.1667, 0.121], ["N", 0.8333, 0.5, 0.121], ["N", 0.0, 0.8333, 0.121], ["N", 1.0, 0.3333, 0.121], ["Ga", 0.1667, 0.6667, 0.1616], ["Ga", 0.3333, 1.0, 0.1616], ["Ga", 0.1667, 0.1667, 0.1616], ["Ga", 0.3333, 0.5, 0.1616], ["Ga", 0.5, 0.8333, 0.1616], ["Ga", 0.5, 0.3333, 0.1616], ["Ga", 0.6667, 0.6667, 0.1616], ["Ga", 0.8333, 1.0, 0.1616], ["Ga", 0.6667, 0.1667, 0.1616], ["Ga", 0.8333, 0.5, 0.1616], ["Ga", 0.0, 0.8333, 0.1616], ["Ga", 1.0, 0.3333, 0.1616], ["N", 0.0, 0.5, 0.1748], ["N", 0.1667, 0.8333, 0.1748], ["N", 0.0, 0.0, 0.1748], ["N", 0.1667, 0.3333, 0.1748], ["N", 0.3333, 0.6667, 0.1748], ["N", 0.3333, 0.1667, 0.1748], ["N", 0.5, 0.5, 0.1748], ["N", 0.6667, 0.8333, 0.1748], ["N", 0.5, 0.0, 0.1748], ["N", 0.6667, 0.3333, 0.1748], ["N", 0.8333, 0.6667, 0.1748], ["N", 0.8333, 0.1667, 0.1748], ["Ga", 0.0, 0.5, 0.2154], ["Ga", 0.1667, 0.8333, 0.2154], ["Ga", 0.0, 0.0, 0.2154], ["Ga", 0.1667, 0.3333, 0.2154], ["Ga", 0.3333, 0.6667, 0.2154], ["Ga", 0.3333, 0.1667, 0.2154], ["Ga", 0.5, 0.5, 0.2154], ["Ga", 0.6667, 0.8333, 0.2154], ["Ga", 0.5, 0.0, 0.2154], ["Ga", 0.6667, 0.3333, 0.2154], ["Ga", 0.8333, 0.6667, 0.2154], ["Ga", 0.8333, 0.1667, 0.2154], ["N", 0.1667, 0.6667, 0.2287], ["N", 0.3333, 1.0, 0.2287], ["N", 0.1667, 0.1667, 0.2287], ["N", 0.3333, 0.5, 0.2287], ["N", 0.5, 0.8333, 0.2287], ["N", 0.5, 0.3333, 0.2287], ["N", 0.6667, 0.6667, 0.2287], ["N", 0.8333, 1.0, 0.2287], ["N", 0.6667, 0.1667, 0.2287], ["N", 0.8333, 0.5, 0.2287], ["N", 0.0, 0.8333, 0.2287], ["N", 1.0, 0.3333, 0.2287], ["H", 0.3333, 1.0, 0.2498], ["H", 0.1667, 0.1667, 0.2498], ["H", 0.3333, 0.5, 0.2498], ["H", 0.5, 0.8333, 0.2498], ["H", 0.6667, 0.6667, 0.2498], ["H", 0.6667, 0.1667, 0.2498], ["H", 0.8333, 0.5, 0.2498], ["H", 0.0, 0.8333, 0.2498], ["H", 1.0, 0.3333, 0.2498], ["N", 0.4713, 0.1243, 0.876], ["Si", 0.4421, 0.0576, 0.8442], ["Sn", 0.6732, 0.1678, 0.6432], ["O", 0.3711, 0.941, 0.7134], ["Si", 0.6092, 0.3773, 0.8441], ["O", 0.0522, 0.0348, 0.9295], ["O", 0.1977, 0.839, 0.6203], ["O", 0.7009, 0.7937, 0.773], ["O", 0.8291, 0.6539, 0.6206], ["O", 0.6732, 0.5663, 0.7524], ["O", 0.2904, 0.5016, 0.8809], ["O", 0.2522, 0.1722, 0.8735], ["O", 0.5159, 0.6272, 0.9152], ["Si", 0.8669, 0.6522, 0.8201], ["Si", 0.0482, 0.0781, 0.7822], ["O", 0.2133, 0.6422, 0.8469], ["Si", 0.2858, 0.6422, 0.6836], ["O", 0.7237, 0.9079, 0.835], ["Si", 0.4921, 0.6426, 0.9479], ["Sn", 0.7094, 0.9623, 0.7587], ["N", 0.4903, 0.4286, 0.8496], ["Si", 0.0628, 0.182, 0.9381], ["O", 0.7743, 0.5457, 0.9278], ["O", 0.6252, 0.7697, 0.9618], ["O", 0.2817, 0.6004, 0.7156], ["O", 0.5902, 0.4113, 0.7119], ["O", 0.0257, 0.6896, 0.8272], ["Si", 0.1306, 0.946, 0.9352], ["O", 0.8634, 0.2661, 0.708], ["O", 0.1389, 0.3621, 0.7416], ["Si", 0.6608, 0.2166, 0.8905], ["Si", 0.9083, 0.2827, 0.8952], ["Si", 0.2835, 0.0008, 0.6967], ["O", 0.674, 0.3045, 0.9604], ["O", 0.8189, 0.1814, 0.619], ["O", 0.579, 0.1191, 0.9184], ["O", 0.1613, 0.9394, 0.9676], ["N", 0.7383, 0.9929, 0.7179], ["O", 0.4043, 0.4571, 0.7361], ["Si", 0.6137, 0.9336, 0.8184], ["Si", 0.7879, 0.7192, 0.7631], ["Si", 0.1448, 0.9352, 0.638], ["N", 0.6252, 0.2104, 0.682], ["O", 0.2841, 0.9217, 0.8369], ["O", 0.4808, 0.0217, 0.9658], ["Si", 0.2868, 0.503, 0.74], ["Sn", 0.1653, 0.2114, 0.843], ["Si", 0.0386, 0.955, 0.7289], ["O", 0.1317, 0.913, 0.7105], ["N", 0.4504, 0.7659, 0.6723], ["O", 0.729, 0.7662, 0.66], ["O", 0.204, 0.7226, 0.6727], ["O", 0.5266, 0.4871, 0.6166], ["N", 0.0223, 0.1712, 0.9724], ["O", 0.5472, 0.0008, 0.838], ["O", 0.8698, 0.6899, 0.7875], ["Sn", 0.4286, 0.2481, 0.7826], ["Sn", 0.4602, 0.4914, 0.8854], ["O", 0.3158, 0.655, 0.6193], ["O", 0.7541, 0.1178, 0.9596], ["Si", 0.568, 0.5312, 0.7262], ["O", 0.8626, 0.7389, 0.9667], ["O", 0.459, 0.868, 0.7574], ["O", 0.1311, 0.0257, 0.6134], ["O", 0.3836, 0.2035, 0.6187], ["Sn", 0.6457, 0.8352, 0.6867], ["O", 0.0445, 0.5011, 0.6209], ["Si", 0.8405, 0.7861, 0.6372], ["Sn", 0.3547, 0.8312, 0.6439], ["Si", 0.1808, 0.4963, 0.6316], ["Si", 0.3556, 0.1489, 0.8942], ["O", 0.2437, 0.7507, 0.7958], ["O", 0.6121, 0.1182, 0.7334], ["O", 0.7706, 0.1676, 0.8768], ["O", 0.9859, 0.045, 0.8517], ["O", 0.8297, 0.8844, 0.6117], ["O", 0.029, 0.0704, 0.7096], ["Si", 0.5264, 0.2852, 0.6899], ["Sn", 0.978, 0.2006, 0.7254], ["O", 0.7405, 0.4906, 0.8242], ["O", 0.3952, 0.0669, 0.7652], ["O", 0.4756, 0.4831, 0.9594], ["O", 0.2274, 0.3146, 0.9356], ["O", 0.0229, 0.4077, 0.8752], ["O", 0.5056, 0.3554, 0.6625], ["Si", 0.4539, 0.0034, 0.7426], ["O", 0.3512, 0.6359, 0.9592], ["O", 0.8429, 0.7603, 0.8392], ["O", 0.6491, 0.3239, 0.6206], ["O", 0.7016, 0.0428, 0.6719], ["O", 0.119, 0.0335, 0.7578], ["O", 0.6021, 0.6717, 0.7109], ["O", 0.5058, 0.997, 0.6221], ["O", 0.1841, 0.1823, 0.8017], ["Si", 0.3739, 0.3264, 0.9442], ["O", 0.2119, 0.4983, 0.6646], ["O", 0.8957, 0.817, 0.7385], ["O", 0.9401, 0.9554, 0.8019], ["O", 0.2697, 0.0249, 0.9158], ["O", 0.0322, 0.7851, 0.9246], ["O", 0.3239, 0.5963, 0.7682], ["Si", 0.3746, 0.7458, 0.7821], ["O", 0.5032, 0.2127, 0.8247], ["Si", 0.8733, 0.9175, 0.8332], ["Si", 0.5114, 0.347, 0.6297], ["Si", 0.7022, 0.1301, 0.7027], ["O", 0.192, 0.3706, 0.6177], ["O", 0.9855, 0.2183, 0.9135], ["Si", 0.9135, 0.6663, 0.9446], ["O", 0.6866, 0.3524, 0.8696], ["O", 0.1632, 0.3822, 0.8347], ["O", 0.9394, 0.116, 0.7648], ["O", 0.269, 0.9873, 0.6624], ["O", 0.4333, 0.3116, 0.9123], ["O", 0.4896, 0.7847, 0.8062], ["O", 0.3642, 0.2104, 0.964], ["Si", 0.1724, 0.4882, 0.8598], ["Si", 0.6214, 0.1298, 0.9505], ["N", 0.9499, 0.5382, 0.9583], ["Si", 0.8062, 0.4228, 0.9394], ["Si", 0.1928, 0.7525, 0.8277], ["O", 0.6855, 0.041, 0.7926], ["N", 0.8118, 0.3343, 0.9127], ["O", 0.3717, 0.168, 0.7021], ["O", 0.9944, 0.8599, 0.6527]]}, "structure_after_r2scan": {"lattice_angstrom": [[9.567, 5.524, 0.0], [-9.567, 5.524, 0.0], [0.0, 0.0, 48.226]], "sites_fractional": [["Ga", 0.0049, 0.498, 0.5838], ["Ga", 0.1673, 0.8315, 0.5808], ["Ga", 1.0, 0.9943, 0.585], ["Ga", 0.1687, 0.3319, 0.5808], ["Ga", 0.3371, 0.6644, 0.5803], ["Ga", 0.3282, 0.1639, 0.5826], ["Ga", 0.5029, 0.4984, 0.5803], ["Ga", 0.6911, 0.8399, 0.5824], ["Ga", 0.5013, 0.9992, 0.5821], ["Ga", 0.6656, 0.3311, 0.5811], ["Ga", 0.8329, 0.6606, 0.5828], ["Ga", 0.8352, 0.1702, 0.5824], ["N", 0.1698, 0.6664, 0.5684], ["N", 0.3349, 0.9984, 0.569], ["N", 0.1654, 0.1657, 0.5682], ["N", 0.3375, 0.5006, 0.5676], ["N", 0.5106, 0.834, 0.5711], ["N", 0.5009, 0.3304, 0.5671], ["N", 0.6704, 0.6668, 0.5682], ["N", 0.8428, 0.0102, 0.5678], ["N", 0.6647, 0.1644, 0.5686], ["N", 0.8369, 0.4958, 0.5697], ["N", 0.9993, 0.8284, 0.5689], ["N", 0.0014, 0.3337, 0.5683], ["Ga", 0.1661, 0.6662, 0.5281], ["Ga", 0.3337, 0.0006, 0.5283], ["Ga", 0.1661, 0.1662, 0.5284], ["Ga", 0.3337, 0.4995, 0.5276], ["Ga", 0.5023, 0.8337, 0.5288], ["Ga", 0.4998, 0.3325, 0.5277], ["Ga", 0.6673, 0.6668, 0.5281], ["Ga", 0.8357, 0.0022, 0.5281], ["Ga", 0.6666, 0.1665, 0.5281], ["Ga", 0.8343, 0.4998, 0.5287], ["Ga", 0.9995, 0.8333, 0.5286], ["Ga", 0.9999, 0.3333, 0.5283], ["N", 0.0, 0.5, 0.5147], ["N", 0.1667, 0.8333, 0.5147], ["N", 0.0, 0.0, 0.5147], ["N", 0.1667, 0.3333, 0.5147], ["N", 0.3333, 0.6667, 0.5147], ["N", 0.3333, 0.1667, 0.5147], ["N", 0.5, 0.5, 0.5147], ["N", 0.6667, 0.8333, 0.5147], ["N", 0.5, 0.0, 0.5147], ["N", 0.6667, 0.3333, 0.5147], ["N", 0.8333, 0.6667, 0.5147], ["N", 0.8333, 0.1667, 0.5147], ["Ga", 0.0, 0.5, 0.4741], ["Ga", 0.1667, 0.8333, 0.4741], ["Ga", 0.0, 0.0, 0.4741], ["Ga", 0.1667, 0.3333, 0.4741], ["Ga", 0.3333, 0.6667, 0.4741], ["Ga", 0.3333, 0.1667, 0.4741], ["Ga", 0.5, 0.5, 0.4741], ["Ga", 0.6667, 0.8333, 0.4741], ["Ga", 0.5, 0.0, 0.4741], ["Ga", 0.6667, 0.3333, 0.4741], ["Ga", 0.8333, 0.6667, 0.4741], ["Ga", 0.8333, 0.1667, 0.4741], ["N", 0.1667, 0.6667, 0.4608], ["N", 0.3333, 1.0, 0.4608], ["N", 0.1667, 0.1667, 0.4608], ["N", 0.3333, 0.5, 0.4608], ["N", 0.5, 0.8333, 0.4608], ["N", 0.5, 0.3333, 0.4608], ["N", 0.6667, 0.6667, 0.4608], ["N", 0.8333, 1.0, 0.4608], ["N", 0.6667, 0.1667, 0.4608], ["N", 0.8333, 0.5, 0.4608], ["N", 0.0, 0.8333, 0.4608], ["N", 1.0, 0.3333, 0.4608], ["Ga", 0.1667, 0.6667, 0.4202], ["Ga", 0.3333, 1.0, 0.4202], ["Ga", 0.1667, 0.1667, 0.4202], ["Ga", 0.3333, 0.5, 0.4202], ["Ga", 0.5, 0.8333, 0.4202], ["Ga", 0.5, 0.3333, 0.4202], ["Ga", 0.6667, 0.6667, 0.4202], ["Ga", 0.8333, 1.0, 0.4202], ["Ga", 0.6667, 0.1667, 0.4202], ["Ga", 0.8333, 0.5, 0.4202], ["Ga", 0.0, 0.8333, 0.4202], ["Ga", 1.0, 0.3333, 0.4202], ["N", 0.0, 0.5, 0.407], ["N", 0.1667, 0.8333, 0.407], ["N", 0.0, 0.0, 0.407], ["N", 0.1667, 0.3333, 0.407], ["N", 0.3333, 0.6667, 0.407], ["N", 0.3333, 0.1667, 0.407], ["N", 0.5, 0.5, 0.407], ["N", 0.6667, 0.8333, 0.407], ["N", 0.5, 0.0, 0.407], ["N", 0.6667, 0.3333, 0.407], ["N", 0.8333, 0.6667, 0.407], ["N", 0.8333, 0.1667, 0.407], ["Ga", 0.0, 0.5, 0.3664], ["Ga", 0.1667, 0.8333, 0.3664], ["Ga", 0.0, 0.0, 0.3664], ["Ga", 0.1667, 0.3333, 0.3664], ["Ga", 0.3333, 0.6667, 0.3664], ["Ga", 0.3333, 0.1667, 0.3664], ["Ga", 0.5, 0.5, 0.3664], ["Ga", 0.6667, 0.8333, 0.3664], ["Ga", 0.5, 0.0, 0.3664], ["Ga", 0.6667, 0.3333, 0.3664], ["Ga", 0.8333, 0.6667, 0.3664], ["Ga", 0.8333, 0.1667, 0.3664], ["N", 0.1667, 0.6667, 0.3531], ["N", 0.3333, 1.0, 0.3531], ["N", 0.1667, 0.1667, 0.3531], ["N", 0.3333, 0.5, 0.3531], ["N", 0.5, 0.8333, 0.3531], ["N", 0.5, 0.3333, 0.3531], ["N", 0.6667, 0.6667, 0.3531], ["N", 0.8333, 1.0, 0.3531], ["N", 0.6667, 0.1667, 0.3531], ["N", 0.8333, 0.5, 0.3531], ["N", 0.0, 0.8333, 0.3531], ["N", 1.0, 0.3333, 0.3531], ["H", 0.3333, 1.0, 0.332], ["H", 0.1667, 0.1667, 0.332], ["H", 0.3333, 0.5, 0.332], ["H", 0.5, 0.8333, 0.332], ["H", 0.6667, 0.6667, 0.332], ["H", 0.6667, 0.1667, 0.332], ["H", 0.8333, 0.5, 0.332], ["H", 0.0, 0.8333, 0.332], ["H", 1.0, 0.3333, 0.332], ["Ga", 0.9947, 0.5102, 0.9961], ["Ga", 0.1647, 0.847, 0.0], ["Ga", 0.0047, 0.0137, 0.9984], ["Ga", 0.1494, 0.3173, 0.9995], ["Ga", 0.3317, 0.6634, 0.9968], ["Ga", 0.3345, 0.1649, 0.001], ["Ga", 0.4946, 0.4942, 0.0017], ["Ga", 0.6608, 0.8275, 0.9986], ["Ga", 0.4974, 0.9982, 0.0028], ["Ga", 0.669, 0.3323, 0.002], ["Ga", 0.8331, 0.6762, 0.0023], ["Ga", 0.8328, 0.1624, 0.9974], ["N", 0.167, 0.6733, 0.0098], ["N", 0.3336, 0.0019, 0.0149], ["N", 0.1729, 0.1673, 0.0154], ["N", 0.3231, 0.4912, 0.0116], ["N", 0.4953, 0.8282, 0.0129], ["N", 0.5032, 0.3337, 0.0136], ["N", 0.659, 0.6621, 0.0139], ["N", 0.8275, 0.9946, 0.0122], ["N", 0.6686, 0.1671, 0.0143], ["N", 0.8304, 0.5046, 0.0134], ["N", 0.9995, 0.843, 0.0147], ["N", 0.9928, 0.3401, 0.0115], ["Ga", 0.1668, 0.6676, 0.0521], ["Ga", 0.3329, 0.0002, 0.0545], ["Ga", 0.1668, 0.1663, 0.0547], ["Ga", 0.3308, 0.4985, 0.053], ["Ga", 0.4994, 0.8319, 0.0533], ["Ga", 0.5006, 0.3333, 0.0542], ["Ga", 0.6659, 0.6665, 0.0541], ["Ga", 0.8326, 0.9991, 0.0529], ["Ga", 0.6677, 0.1668, 0.0541], ["Ga", 0.8336, 0.5007, 0.0537], ["Ga", 0.0007, 0.8358, 0.0542], ["Ga", 0.998, 0.3345, 0.0526], ["N", 0.0, 0.5, 0.0671], ["N", 0.1667, 0.8333, 0.0671], ["N", 0.0, 0.0, 0.0671], ["N", 0.1667, 0.3333, 0.0671], ["N", 0.3333, 0.6667, 0.0671], ["N", 0.3333, 0.1667, 0.0671], ["N", 0.5, 0.5, 0.0671], ["N", 0.6667, 0.8333, 0.0671], ["N", 0.5, 0.0, 0.0671], ["N", 0.6667, 0.3333, 0.0671], ["N", 0.8333, 0.6667, 0.0671], ["N", 0.8333, 0.1667, 0.0671], ["Ga", 0.0, 0.5, 0.1077], ["Ga", 0.1667, 0.8333, 0.1077], ["Ga", 0.0, 0.0, 0.1077], ["Ga", 0.1667, 0.3333, 0.1077], ["Ga", 0.3333, 0.6667, 0.1077], ["Ga", 0.3333, 0.1667, 0.1077], ["Ga", 0.5, 0.5, 0.1077], ["Ga", 0.6667, 0.8333, 0.1077], ["Ga", 0.5, 0.0, 0.1077], ["Ga", 0.6667, 0.3333, 0.1077], ["Ga", 0.8333, 0.6667, 0.1077], ["Ga", 0.8333, 0.1667, 0.1077], ["N", 0.1667, 0.6667, 0.121], ["N", 0.3333, 1.0, 0.121], ["N", 0.1667, 0.1667, 0.121], ["N", 0.3333, 0.5, 0.121], ["N", 0.5, 0.8333, 0.121], ["N", 0.5, 0.3333, 0.121], ["N", 0.6667, 0.6667, 0.121], ["N", 0.8333, 1.0, 0.121], ["N", 0.6667, 0.1667, 0.121], ["N", 0.8333, 0.5, 0.121], ["N", 0.0, 0.8333, 0.121], ["N", 1.0, 0.3333, 0.121], ["Ga", 0.1667, 0.6667, 0.1616], ["Ga", 0.3333, 1.0, 0.1616], ["Ga", 0.1667, 0.1667, 0.1616], ["Ga", 0.3333, 0.5, 0.1616], ["Ga", 0.5, 0.8333, 0.1616], ["Ga", 0.5, 0.3333, 0.1616], ["Ga", 0.6667, 0.6667, 0.1616], ["Ga", 0.8333, 1.0, 0.1616], ["Ga", 0.6667, 0.1667, 0.1616], ["Ga", 0.8333, 0.5, 0.1616], ["Ga", 0.0, 0.8333, 0.1616], ["Ga", 1.0, 0.3333, 0.1616], ["N", 0.0, 0.5, 0.1748], ["N", 0.1667, 0.8333, 0.1748], ["N", 0.0, 0.0, 0.1748], ["N", 0.1667, 0.3333, 0.1748], ["N", 0.3333, 0.6667, 0.1748], ["N", 0.3333, 0.1667, 0.1748], ["N", 0.5, 0.5, 0.1748], ["N", 0.6667, 0.8333, 0.1748], ["N", 0.5, 0.0, 0.1748], ["N", 0.6667, 0.3333, 0.1748], ["N", 0.8333, 0.6667, 0.1748], ["N", 0.8333, 0.1667, 0.1748], ["Ga", 0.0, 0.5, 0.2154], ["Ga", 0.1667, 0.8333, 0.2154], ["Ga", 0.0, 0.0, 0.2154], ["Ga", 0.1667, 0.3333, 0.2154], ["Ga", 0.3333, 0.6667, 0.2154], ["Ga", 0.3333, 0.1667, 0.2154], ["Ga", 0.5, 0.5, 0.2154], ["Ga", 0.6667, 0.8333, 0.2154], ["Ga", 0.5, 0.0, 0.2154], ["Ga", 0.6667, 0.3333, 0.2154], ["Ga", 0.8333, 0.6667, 0.2154], ["Ga", 0.8333, 0.1667, 0.2154], ["N", 0.1667, 0.6667, 0.2287], ["N", 0.3333, 1.0, 0.2287], ["N", 0.1667, 0.1667, 0.2287], ["N", 0.3333, 0.5, 0.2287], ["N", 0.5, 0.8333, 0.2287], ["N", 0.5, 0.3333, 0.2287], ["N", 0.6667, 0.6667, 0.2287], ["N", 0.8333, 1.0, 0.2287], ["N", 0.6667, 0.1667, 0.2287], ["N", 0.8333, 0.5, 0.2287], ["N", 0.0, 0.8333, 0.2287], ["N", 1.0, 0.3333, 0.2287], ["H", 0.3333, 1.0, 0.2498], ["H", 0.1667, 0.1667, 0.2498], ["H", 0.3333, 0.5, 0.2498], ["H", 0.5, 0.8333, 0.2498], ["H", 0.6667, 0.6667, 0.2498], ["H", 0.6667, 0.1667, 0.2498], ["H", 0.8333, 0.5, 0.2498], ["H", 0.0, 0.8333, 0.2498], ["H", 1.0, 0.3333, 0.2498], ["N", 0.4754, 0.118, 0.8769], ["Si", 0.4449, 0.0571, 0.844], ["Sn", 0.6678, 0.1616, 0.6431], ["O", 0.3732, 0.9323, 0.7123], ["Si", 0.6075, 0.3757, 0.8441], ["O", 0.0584, 0.0351, 0.9285], ["O", 0.1914, 0.8321, 0.6207], ["O", 0.6989, 0.7864, 0.7735], ["O", 0.8287, 0.6501, 0.6205], ["O", 0.675, 0.56, 0.7526], ["O", 0.2977, 0.515, 0.8818], ["O", 0.2534, 0.1631, 0.8735], ["O", 0.5249, 0.6321, 0.9153], ["Si", 0.8685, 0.6544, 0.8211], ["Si", 0.0468, 0.0748, 0.7824], ["O", 0.2159, 0.6442, 0.8468], ["Si", 0.2831, 0.6318, 0.6837], ["O", 0.7226, 0.906, 0.8357], ["Si", 0.4956, 0.6443, 0.9479], ["Sn", 0.7098, 0.9544, 0.7583], ["N", 0.485, 0.4225, 0.8501], ["Si", 0.0713, 0.1832, 0.9368], ["O", 0.7811, 0.5451, 0.927], ["O", 0.628, 0.7715, 0.9622], ["O", 0.2849, 0.5921, 0.7156], ["O", 0.5837, 0.4026, 0.7124], ["O", 0.0273, 0.6914, 0.828], ["Si", 0.1357, 0.9453, 0.9349], ["O", 0.863, 0.2569, 0.7076], ["O", 0.1378, 0.3532, 0.7417], ["Si", 0.6618, 0.2133, 0.8896], ["Si", 0.9144, 0.2841, 0.8943], ["Si", 0.2821, 0.9923, 0.6968], ["O", 0.6778, 0.3054, 0.9603], ["O", 0.8159, 0.1767, 0.6198], ["O", 0.5955, 0.1205, 0.9186], ["O", 0.1621, 0.9367, 0.9675], ["N", 0.7418, 0.9863, 0.7177], ["O", 0.4052, 0.4518, 0.7384], ["Si", 0.613, 0.9294, 0.8181], ["Si", 0.787, 0.7133, 0.7635], ["Si", 0.138, 0.9282, 0.6383], ["N", 0.6251, 0.2062, 0.6822], ["O", 0.2863, 0.9232, 0.8372], ["O", 0.4913, 0.022, 0.9658], ["Si", 0.2851, 0.4954, 0.7407], ["Sn", 0.1718, 0.2105, 0.8428], ["Si", 0.0405, 0.9482, 0.7298], ["O", 0.1347, 0.904, 0.7124], ["N", 0.4476, 0.756, 0.6718], ["O", 0.7243, 0.7524, 0.6609], ["O", 0.2053, 0.7179, 0.6741], ["O", 0.5227, 0.4824, 0.6172], ["N", 0.0375, 0.1736, 0.9716], ["O", 0.5497, 0.0008, 0.8377], ["O", 0.8689, 0.6883, 0.7885], ["Sn", 0.4242, 0.2387, 0.7792], ["Sn", 0.4662, 0.5016, 0.8845], ["O", 0.3115, 0.6486, 0.6196], ["O", 0.7689, 0.1294, 0.9611], ["Si", 0.5667, 0.5251, 0.7269], ["O", 0.8643, 0.7354, 0.9664], ["O", 0.4582, 0.8592, 0.7573], ["O", 0.1228, 0.0198, 0.6146], ["O", 0.3776, 0.1983, 0.6188], ["Sn", 0.645, 0.8282, 0.6868], ["O", 0.04, 0.4953, 0.6211], ["Si", 0.8364, 0.7797, 0.6373], ["Sn", 0.3479, 0.8219, 0.6433], ["Si", 0.1757, 0.489, 0.6314], ["Si", 0.3598, 0.1484, 0.8945], ["O", 0.2445, 0.7516, 0.7958], ["O", 0.6122, 0.1078, 0.7331], ["O", 0.7764, 0.1705, 0.8763], ["O", 0.9871, 0.0505, 0.8522], ["O", 0.822, 0.8786, 0.613], ["O", 0.0342, 0.0641, 0.7102], ["Si", 0.5238, 0.2782, 0.69], ["Sn", 0.9775, 0.1917, 0.7248], ["O", 0.7418, 0.4933, 0.8259], ["O", 0.3928, 0.0555, 0.7642], ["O", 0.4781, 0.4833, 0.9591], ["O", 0.234, 0.3157, 0.9338], ["O", 0.0289, 0.4138, 0.876], ["O", 0.4998, 0.3464, 0.6628], ["Si", 0.4536, 0.993, 0.7418], ["O", 0.3545, 0.6368, 0.9593], ["O", 0.8466, 0.7634, 0.8404], ["O", 0.6437, 0.3171, 0.6209], ["O", 0.6912, 0.0313, 0.6722], ["O", 0.1186, 0.0267, 0.759], ["O", 0.5979, 0.6661, 0.7121], ["O", 0.5, 0.9903, 0.6228], ["O", 0.1841, 0.1814, 0.8015], ["Si", 0.3795, 0.3268, 0.9435], ["O", 0.206, 0.4901, 0.6646], ["O", 0.8957, 0.8124, 0.7393], ["O", 0.9396, 0.9548, 0.8027], ["O", 0.2776, 0.0246, 0.9164], ["O", 0.0367, 0.7849, 0.9242], ["O", 0.3161, 0.5885, 0.7689], ["Si", 0.3724, 0.7403, 0.7823], ["O", 0.5045, 0.2131, 0.8259], ["Si", 0.8745, 0.9197, 0.834], ["Si", 0.5068, 0.3413, 0.6297], ["Si", 0.7009, 0.1227, 0.7023], ["O", 0.1877, 0.3636, 0.6179], ["O", 0.987, 0.218, 0.9135], ["Si", 0.9189, 0.6665, 0.9443], ["O", 0.6828, 0.35, 0.8704], ["O", 0.1688, 0.3821, 0.8364], ["O", 0.9385, 0.1108, 0.7647], ["O", 0.2632, 0.9785, 0.6629], ["O", 0.4397, 0.3079, 0.9124], ["O", 0.4868, 0.7795, 0.8067], ["O", 0.3637, 0.2107, 0.9641], ["Si", 0.1787, 0.4932, 0.8601], ["Si", 0.6316, 0.1323, 0.951], ["N", 0.9528, 0.5379, 0.9586], ["Si", 0.8101, 0.4235, 0.9399], ["Si", 0.1942, 0.754, 0.8277], ["O", 0.6848, 0.0341, 0.7921], ["N", 0.8155, 0.3349, 0.9125], ["O", 0.3705, 0.1593, 0.7028], ["O", 0.9889, 0.8517, 0.6536]]}, "definitions": "The barrier for holes is the channel's valence edge less the insulator's, and that for electrons is the insulator's conduction edge less the channel's. By our own rule, the glass's valence edge passes over one filled level for every 20 anions, which in oxides usually puts it 0.2 to 0.7 eV under the highest, and with nitrogen can put it further. Its conduction edge passes over up to as many empty levels that are spread over fewer than ten atoms.", "notes_on_the_results": {"why_null": "Most of this design's stacks have no gap, so charge can cross their interfaces and pin the line-up. The mean barriers are left null, as are those of each stack with no gap."}, "run_times": ["r²SCAN and HSE06 on the channel's crystal (4 atoms): 11 s on 16 vCPUs (Intel Xeon).", "melt, quench and vibrations of the glass with PET-MAD, 6 runs (116 atoms): 1,977 to 2,697 s each on 4 vCPUs (AMD EPYC).", "r²SCAN relaxation of the glass in the DFT code, 6 runs (116 atoms): 397 to 1,104 s each on 16 vCPUs (Intel Xeon).", "levels of the glass in the DFT code, once with HSE06 and twice with dielectric-dependent PBE0, 6 runs (116 atoms): 349 to 470 s each on 16 vCPUs (Intel Xeon).", "melt and quench of the insulator on the channel with PET-MAD, 10 runs (293 atoms): 1,261 to 1,704 s each on 16 vCPUs (AMD EPYC).", "r²SCAN relaxation of the stack in the DFT code, 10 runs (383 atoms): 493 to 1,482 s each on 16 vCPUs (Intel Xeon)."]}